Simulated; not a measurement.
{"formula": "Sr2FeHfO6", "space_group": "Fm-3m", "property": "electric field gradients and quadrupole couplings", "method": {"name": "r²SCAN+U (U = 2.5 eV on Fe)", "program": "dft", "known_error": "In our tests on 74 crystals, none a known magnet or with a U, 83 quadrupole couplings lay typically 10% from the measured ones, but small ones can be far off, and in four salts with nearly degenerate d orbitals Fe's Mössbauer splittings were mostly 1.6 to 3 times too large."}, "notes": ["The gradients are for atoms at rest. Vzz is the tensor's principal value of largest size. A coupling is the size of eQVzz/h, for the isotope's tabulated quadrupole moment Q (Stone, IAEA, INDC(NDS)-0833, 2021).", "Spin–orbit coupling is left out, which can move the gradients at and beside Hf. In our tests it moved some heavy elements' by next to nothing, and Bi's in Bi₂Se₃ by over half.", "The gradients are those of the magnetic state, whose order, uneven filling of the orbitals or slight distortion can give a site a gradient or an asymmetry that the structure's symmetry forbids. Where it makes a site's atoms differ, the largest is given. An NQR line leaves out the hyperfine field of that order, which would split it.", "The remaining notes are on the crystal's structure and ground state.", "r²SCAN+U can choose the wrong magnetic order, or give one to a crystal that really has none."], "caution": "Some of these results are doubtful; see the notes after them.", "values": {"sites": {"Sr": {"Vzz_1e21_V_per_m2": 0.0}, "Fe": {"Vzz_1e21_V_per_m2": null}, "Hf": {"Vzz_1e21_V_per_m2": null}, "O": {"Vzz_1e21_V_per_m2": 6.04, "asymmetry": 0.01, "Vzz_axis": "along ⟨100⟩ (along its bonds to Fe and Hf)", "isotope": "17O", "quadrupole_coupling_size_MHz": 3.74, "highest_NQR_line_MHz": 1.12}}}, "structure": {"cell": {"a": 7.963}, "sites": [["Sr", "8c", 0.25, 0.25, 0.25], ["Fe", "4a", 0, 0, 0], ["Hf", "4b", 0.5, 0.5, 0.5], ["O", "24e", 0.2433, 0, 0]], "relaxed_in": "r²SCAN+U (U = 2.5 eV on Fe)", "starting_structure": "a calculated one from the Materials Project"}, "ground_state": {"method": "r²SCAN+U", "program": "dft", "energy_above_hull_meV_per_atom": 54, "magnetic_order": "antiferromagnetic"}, "notes_on_the_results": {"notes": ["In 10²¹ V/m², Vzz comes out as +0.02 (asymmetry 0.00) at Fe and −0.06 (asymmetry 0.00) at Hf. That isn't given as a value, since it changes much with the k-points.", "Among the atoms of O, Vzz lies along 3 different directions.", "By Löwdin's projections, O's p orbital along the axis of Vzz holds 1.57 electrons, and the two across it 1.72 each on average. These counts move charge from anions to cations, so they compare only between sites with like neighbours, and to about 0.03 electron. In our tests an imbalance of under 0.2 electron followed the gradient poorly.", "The remaining notes are on the crystal's structure and ground state.", "Another structure of this formula, one from the Materials Project in space group C2/m, lies 8 meV per atom below the crystal.", "The Fe ions lie on a symmetry axis and, by a rough count from the net moment, may have their d level partly filled, and no run started from a Jahn–Teller distortion that alternates from ion to ion. So r²SCAN+U could have missed a gap that needs such a distortion, or an order of the orbitals or charges.", "The electrons with a U may settle in several states, and this is the lowest that a search found in this cell.", "The crystal comes out as a metal with its U, which suits insulators: a U favours moments, and an order of charges or orbitals that would open a gap can be missed."]}, "run_times": {"this_property": ["r²SCAN+U single point with electric field gradients, 2 runs (20 atoms, spin-polarised): 32 s (392 k-points) and 48 s (720 k-points) on 16 vCPUs (AMD EPYC).", "r²SCAN+U single point (20 atoms, 512 k-points, spin-polarised): 54 s on 16 vCPUs (AMD EPYC).", "Together these used 36 vCPU-minutes."]}}